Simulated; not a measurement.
{"formula": "C8H20Cl4MoO2", "space_group": "P2_1/c", "property": "relaxed structure and formation energy", "method": {"name": "r²SCAN+rVV10", "program": "dft", "known_error": "On molecular and organic crystals with hydrogen in our tests, none with a Hubbard U, it put 14 formation energies 0.1 eV per atom below their measured enthalpies, and made volumes 5% too small, on average. Its competing phases and elements may have used any of our builds. Put on one zero, their energies agreed within 0.13 meV per atom in nine of ten, but about one magnetic run in fifty ended in another state."}, "notes": ["The hull is built from a list of measured and predicted phases of these elements, in the same method. Most of those were relaxed by a learned potential and then loosely by DFT, which in a few left the potential's cell as it was.", "In our tests the cohesive energies of 22 transition metals missed by 0.4 eV per atom on average, and a compound carries its elements' errors in proportion.", "The formation energy leaves out zero-point energy, which matters with so much hydrogen.", "The cohesive energy is relative to free atoms, and not to free molecules.", "An organic compound can lie far above the hull and still keep, since its bonds change only over high barriers.", "The groups are judged by their atoms' distances, and leave out bonds to metals.", "A label such as H1 counts that element's sites, in the structure's order.", "The formation energy is relative to bcc Mo, H₂ molecules, graphite, O₂ molecules and Cl₂ molecules.", "Our list of phases has no other structure of this formula, so none was compared.", "Without a U, the gap in r²SCAN+rVV10 of a compound with moments on an open d shell can be several times too narrow.", "r²SCAN+rVV10 can choose the wrong magnetic order, or give one to a crystal that really has none."], "caution": "Some of these results are doubtful; see the notes after them.", "values": {"formation_energy_eV_per_atom": -0.427, "energy_above_hull_meV_per_atom": 88, "cohesive_energy_eV_per_atom": 4.01, "band_gap_eV": 0.6, "gap_is_direct": true, "least_direct_gap_eV": 0.6, "density_g_per_cm3": 1.82, "volume_Å3_per_atom": 10.04, "magnetic_order": "ferromagnetic", "kind_of_order_is_decided_in_this_method": false, "net_moment_μB_per_formula_unit": 2.0, "covalent_groups_of_non_metals_per_formula_unit": {"C4H10O": 2}, "dimensions_of_bonding": 0, "is_polar": false, "nearest_neighbours_Å": {"H–C": 1.08, "C–O": 1.47, "Mo–O": 2.06, "Mo–Cl": 2.37}, "neighbours": {"Mo": "2 O at 2.06 Å (180° apart) and 4 Cl (2 at 2.37 and 2 at 2.38 Å) [MoO₂Cl₄ octahedron]", "H1, H2, H3, H4, H5, H6, H7, H8, H9 and H10": "1 C at 1.08 to 1.09 Å", "C1 and C3": "2 H at 1.08 to 1.09 Å (108 to 109° apart), 1 O at 1.47 Å and 1 C at 1.50 Å (O–C–C 112°)", "C2 and C4": "3 H at 1.09 Å and 1 C at 1.50 Å", "O": "2 C at 1.47 Å (115° apart) and 1 Mo at 2.06 Å", "Cl1 and Cl2": "1 Mo at 2.37 to 2.38 Å"}, "lowest_mixture_of_other_formulas": [{"formula": "CH4", "space_group": "I-43m", "share_of_atoms": 0.536, "formation_energy_eV_per_atom": -0.258, "structure_is_from": "the Materials Project"}, {"formula": "(H3O)Cl·2H2O", "space_group": "Cc", "share_of_atoms": 0.157, "formation_energy_eV_per_atom": -1.036, "structure_is_from": "the Materials Project"}, {"formula": "C", "share_of_atoms": 0.121}, {"formula": "MoCl3", "space_group": "C2/m", "share_of_atoms": 0.114, "formation_energy_eV_per_atom": -1.265, "structure_is_from": "the Materials Project"}, {"formula": "(H3O)Cl", "space_group": "R3m", "share_of_atoms": 0.071, "formation_energy_eV_per_atom": -0.969, "structure_is_from": "the Materials Project"}], "energy_above_that_mixture_meV_per_atom": 88}, "structure": {"cell": {"a": 7.528, "b": 11.042, "c": 9.773, "beta": 120.13}, "sites": [["Mo", "2a", 0, 0, 0], ["H", "4e", 0.038, 0.2497, 0.9117], ["H", "4e", 0.1206, 0.6559, 0.9415], ["H", "4e", 0.1258, 0.5574, 0.0867], ["H", "4e", 0.191, 0.7269, 0.2695], ["H", "4e", 0.3533, 0.6308, 0.1247], ["H", "4e", 0.3127, 0.1199, 0.5737], ["H", "4e", 0.445, 0.535, 0.6708], ["H", "4e", 0.4579, 0.59, 0.9276], ["H", "4e", 0.4743, 0.6896, 0.6407], ["H", "4e", 0.4738, 0.2412, 0.5927], ["C", "4e", 0.1272, 0.7408, 0.1429], ["C", "4e", 0.1871, 0.6416, 0.0684], ["C", "4e", 0.4228, 0.6266, 0.6995], ["C", "4e", 0.4732, 0.1467, 0.6248], ["O", "4e", 0.1981, 0.6396, 0.6233], ["Cl", "4e", 0.1964, 0.0441, 0.8772], ["Cl", "4e", 0.2012, 0.1343, 0.2119]], "relaxed_in": "r²SCAN+rVV10", "before_relaxation": {"source": "a measured one from the Crystallography Open Database", "space_group": "P2_1/c", "cell": {"a": 7.596, "b": 11.473, "c": 10.024, "beta": 120.3}, "sites": [["Mo", "2a", 0, 0, 0], ["H", "4e", 0.0286, 0.2476, 0.9041], ["H", "4e", 0.1068, 0.6704, 0.9538], ["H", "4e", 0.1076, 0.581, 0.0723], ["H", "4e", 0.1801, 0.7309, 0.248], ["H", "4e", 0.3097, 0.6444, 0.1084], ["H", "4e", 0.3414, 0.1196, 0.5848], ["H", "4e", 0.4521, 0.5534, 0.6725], ["H", "4e", 0.4522, 0.5883, 0.9067], ["H", "4e", 0.4675, 0.6886, 0.6581], ["H", "4e", 0.4952, 0.2186, 0.605], ["C", "4e", 0.1178, 0.7484, 0.1387], ["C", "4e", 0.1646, 0.6526, 0.0614], ["C", "4e", 0.4164, 0.6282, 0.6974], ["C", "4e", 0.483, 0.1397, 0.6311], ["O", "4e", 0.1918, 0.6376, 0.62], ["Cl", "4e", 0.1924, 0.0373, 0.8796], ["Cl", "4e", 0.2065, 0.1271, 0.2057]]}}, "measured": ["Measured at 298 K: a = 7.596 Å, b = 11.473 Å, c = 10.024 Å and β = 120.30° (Shaw et al., Dalton Transactions, 2022; COD 7710168). The relaxed volume is 6.8% smaller. In the measured cell, the relaxed fractional coordinates put every atom but H within 0.20 Å of its measured place, and every H within 0.33 Å. A measured place of H is often rough, above all where it was found with X-rays, which hardly see H and put it too near the atom that it is bonded to."], "notes_on_the_results": {"notes": ["DFT reaches this structure both by itself and after a learned potential has taken the relaxation's first steps. No distortion of lower symmetry was looked for, except any that an order of spins or orbitals brings, so the crystal may be unstable against one.", "Its volume ends 7% smaller than in the measured structure from which it began. The calculation leaves out thermal and zero-point expansion.", "The strongest bonds, judged by their lengths, form separate MoH₂₀C₈O₂Cl₄ groups, and the shortest contact between those is H–H at 2.20 Å. Between atoms other than H it is C–Cl at 3.43 Å.", "The magnetic order is undecided, since the lowest states are too close to rank with confidence. The spins lie 7.4 Å or more apart and hardly couple, so they would be paramagnetic at all but the lowest temperatures.", "The band gap is direct, at Γ. Both edges of the gap belong to the majority spin."]}, "run_times": {"relaxation_and_ground_state": ["The learned potential PET-MAD, first guess at the structure, which DFT may not use (70 atoms): 40 s on 4 vCPUs (AMD EPYC).", "r²SCAN+rVV10 single point, 14 runs: from 8 s (70 atoms, 20 k-points, light settings) to 35 s (140 atoms, 12 k-points, spin-polarised, light settings) on 16 vCPUs, summing to 4.6 min.", "r²SCAN+rVV10 relaxation, 6 runs (spin-polarised): from 27 s (70 atoms, 12 k-points, 7 steps) to 2.0 min (140 atoms, 32 k-points, 2 steps) on 16 vCPUs, summing to 7.3 min.", "r²SCAN+rVV10 single point with band energies, 2 runs (70 atoms, 64 k-points, spin-polarised): 60 s (bands at 85 k-points) and 69 s (bands at 5 k-points) on 16 vCPUs.", "Together these used 3.8 vCPU-hours."]}}